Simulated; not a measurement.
{"film": "amorphous In–Zn oxide (In:Zn = 1:2)", "defect": "one N in place of an O", "series": "N atoms in place of O in amorphous In–Zn oxide (In:Zn = 1:2), from site to site", "method": "Plane-wave PAW DFT in our DFT code, at the one k-point (¼, ¼, ¼) and at the film's own fixed lattice. r²SCAN found the structures, with the middle of a smooth cutoff at 330 eV in the searches and then at 540 eV. HSE06, DD-PBE0 and HISS are single points at those structures, at 510 eV. DD-PBE0 has 1/ε∞ = 0.249 of exact exchange, by the film's calculated ε∞, and HISS is a double range-separated hybrid. An even number of electrons was relaxed without spin, and then tested for a lower magnetic state in r²SCAN, but not in the hybrids. \"HSE06, relaxed\" is no single point, but has each structure converged again in HSE06. At each charge DFT relaxed starting structures about the site. Where a first round of those gave a form of the wanted sort, with an even number of electrons, a learned potential proposed more. The lowest form of that sort was taken, which needn't be the lowest in the cell. Where hops were searched, it then settled, step by step, into any lower minimum that it reaches with its charge kept, either over less than 0.2 eV or, if that minimum is no hop away, by a way no higher than its lowest hop. The film wasn't annealed about it. At −1 it's the ion N³⁻ at the chosen O's site, or within 2.5 Å of it. At 0 that N has one hole, and at +1 it's bonded to a neighbouring O, wherever the two then lie. A lone N with two holes, or one that is bonded to several O, wasn't searched. A single hole counts as trapped if two atoms have at least 0.45 of its spin in r²SCAN, by Hirshfeld's moments. r²SCAN tends to spread a hole, and to distort the film too little about it. It may find none where a hybrid would, and the hybrids' single points may bind one too weakly. That, or a missed form, would make the correlation energy U too low. A formation energy has the Fermi level at the same method's conduction edge, counts N from ½N₂ and O from ½O₂ at rest, and has Kumagai and Oba's correction for a charge's images. A level (q/q′) is the Fermi level at which those charges' lowest forms tie. Unless they say otherwise, levels are counted from the same method's conduction edge in the perfect cell, with its atoms at rest, so a positive one is in the band. The valence edge is that cell's highest filled level, and a level under it means that the holes would rather be in the band. Two charges' forms may lie at different places, and what is calculated from both then includes the energy of that move. The edges are from a 2×2×2 mesh through Γ. Electrons that spread over more than a quarter of the atoms are the band's, and give no value. Atoms' charges and spins, lengths and harmonic wavenumbers are r²SCAN's, the last with all but the defect's own atoms held. A free energy adds the ideal gases, those atoms' modes and an O₂'s spin states, less the chosen O's three modes for each O of the film that those atoms include or replace, and no other change in the film's vibrations or edges. To see whether the glass itself had relaxed, each of r²SCAN's forms was undone and relaxed, which can miss a gain. A form one hop away wasn't, and may include one. It's the end of a hop that was recorded, and others may end lower. In, Ga and Zn count as bonded to O, F or N within 2.65, 2.35 and 2.5 Å, and to Cl within 0.35 more. Two anions are bonded within 2.1 Å, or 2.3 with Cl. A metal's count of O leaves out an added O₂. Its bond to O is broken or made if it passes that length by 0.15 Å on both sides. Coordinates are in Å from the middle of the defect's anions, or from the O that has most of a lone hole, as are a form's distances to the chosen site and to other forms. The film's change leaves out any atom that is added or taken out, with its bonds.", "film's_making": "The film is modelled by 7 cubic, periodic and stoichiometric cells of 156 atoms, with no surface and no hydrogen of their own. A learned potential cooled each from a melt, at 10 K/ps from 1,900 to 700 K, at no pressure. 1 more of this film's cells was dropped for beginning to crystallise. r²SCAN relaxed the cells to zero pressure, though a cube keeps a shear stress of about 1 GPa, and aged them: it put a vacancy (neutral, and +2) or a proton at each O, or a hydride beside each metal atom, relaxed, undid that and relaxed again, and kept any form that was over 0.04 eV lower with no O–O or metal–metal bond. A wider search can still find lower ones. A sputtered or ALD film isn't made so, and its structure may differ.", "known_errors": "At 30 sites of ten such defects in three compositions, r²SCAN's search was repeated with up to twice the starts and other random shakes. Of their 55 forms, 51 kept their energy within 0.05 eV. The other four differed by 0.3 to 0.5 eV (20 to 35% of r²SCAN's mean gap), two each way, so a search can miss a lower form. In cells four times as large, relaxed again in r²SCAN at the lower cutoff and with no new search, 55 formation energies moved by 0.13 eV, and 39 levels by 0.12 (root mean squares; both about 9% of that gap). Those of charged added O, of two holes and of two trapped electrons moved by up to 0.5. At the same structures, 16 r²SCAN levels differed in VASP by 0.04 eV, and 47 formation energies by 0.08 (root mean squares; 3 and 6% of that gap). From each method's conduction edge, 27 two-electron levels of added O, and of N, F or Cl in an O's place, lay on average 0.60 eV higher in r²SCAN than in the RPA with G₀W₀'s edge, and 0.42 higher in HSE06 (20 and 14% of G₀W₀'s gap). DD-PBE0's and HISS's differed from the RPA's by 2 and 4% of it (root mean squares).", "lab_check": "No energy or level of this defect in an amorphous film was compared with a measurement, so those and their trends with composition are unchecked. In crystals, the enthalpies of making Zn₃N₂, GaN and InN from their metals' oxides and N₂, with O₂ given off, were compared with measured ones, at 298 K and with r²SCAN's harmonic modes. HSE06's were 8% too low (0.39 eV for each N; a root mean square), which misses our bar of 0.2 eV, DD-PBE0's 8%, r²SCAN's 6% and HISS's 3%. HSE06's changes between metals were off by 22% of the measured changes, within our bar of 50%. In crystalline ZnO, the (0/−1) level's depth under the conduction edge was compared with a measured optical threshold. HSE06's was 45% too shallow (0.95 eV), which misses our bar of 0.3 eV, r²SCAN's 72%, DD-PBE0's 30% and HISS's 27%, though a threshold can overstate a level's depth. There HSE06 puts most of the neutral form's hole on N, as is observed. The level's change between oxides is unchecked. HSE06's gap of amorphous InGaZnO₄ is 21% under measured ones, and DD-PBE0's and HISS's are 8 to 9% over.", "cell": {"atoms": "In24 Zn48 O84", "side_Å": 12.46, "film's_density_g/cm³": 6.17}, "site": "cell 1, site 98 (In4), an O that was chosen at random, apart from its cell's others", "that_O_in_the_perfect_film": {"its_metals_(and_how_many_O_each_has)": "In at 2.11 Å (5 O), In at 2.13 Å (5 O), In at 2.26 Å (6 O), In at 2.32 Å (6 O)", "Bader_charge_e": -1.29, "electron's_potential_energy_over_the_mean_at_O_eV": -0.45, "atoms_within_3.5_Å_of_it_xyz": "O 0.00 0.00 0.00; In -1.93 0.61 0.61; In 0.40 -2.07 0.34; In 0.67 0.00 -2.16; In 1.53 0.97 1.44; O 1.97 -1.12 1.51; O -1.53 2.34 -0.54; Zn 0.61 2.82 -0.62; O 2.38 1.89 -0.25; O 2.54 -0.63 -1.60; O -1.27 -0.25 -2.87; O -1.60 -2.65 0.70; O 0.49 -2.58 -1.85; O 0.42 2.08 -2.50; O -2.01 -0.40 2.57; O 0.46 2.86 1.59"}, "cell's_gap_eV": {"r²SCAN": 0.96, "HSE06": 2.05, "DD-PBE0": 2.73, "HISS": 2.94, "HSE06, relaxed": 2.13}, "calculated_static_permittivity_in_the_correction": 14.1, "charges": [{"charge": "+1", "starting_structures": "33, of which 2 shared their charge with a band, or had no bond to hold it", "it_is": "N bonded to an O", "bonds": ["O–N at 1.496 Å"], "its_anions": [{"atom": "O", "its_metals_(and_how_many_O_each_has)": "Zn at 2.08 Å (4 O), In at 2.23 Å (6 O), In at 2.28 Å (6 O)", "Bader_charge_e": -0.9}, {"atom": "N", "its_metals_(and_how_many_O_each_has)": "Zn at 2.02 Å (3 O), In at 2.12 Å (4 O), In at 2.18 Å (3 O)", "Bader_charge_e": -0.87}], "from_the_chosen_site_Å": 2.5, "film's_change": {"furthest_move": "Zn by 0.92 Å", "move_over_0.5_Å": "4 Zn, 4 O and 2 In", "bonds_broken": "4 In–O and 2 Zn–O", "bonds_made": "2 In–O and 4 Zn–O"}, "atoms_within_3.5_Å_xyz": "O -0.40 -0.51 0.38; N 0.40 0.51 -0.38; Zn 0.09 0.01 -2.31; In 2.40 0.15 0.19; In -0.65 2.34 0.18; Zn 0.32 -2.46 0.36; In -2.53 -0.52 -0.26; In -0.68 -0.48 2.65; O -0.66 1.79 2.25; O 2.15 -1.84 0.85; O -2.52 1.61 -0.14; O -1.72 -0.67 -2.47; O 0.14 -3.04 -1.50; O -2.63 -0.90 1.97", "its_own_atoms'_wavenumbers_cm⁻¹": [819, 614, 525, 425, 361, 324], "formation_energy_eV": {"r²SCAN": 4.95, "HSE06": 4.97, "DD-PBE0": 5.28, "HISS": 5.58, "HSE06, relaxed": 4.97}, "of_which_the_images'_correction_in_r²SCAN_eV": 0.15, "to_add_for_a_free_energy_eV": {"against": "1 bar of N₂ and 0.2 bar of O₂"}}, {"charge": "0", "starting_structures": "8, of which 1 shared their charge with a band, or had no bond to hold it", "its_anions": [{"atom": "N", "its_metals_(and_how_many_O_each_has)": "In at 2.14 Å (4 O), In at 2.15 Å (4 O), In at 2.26 Å (5 O), In at 2.28 Å (5 O)", "Bader_charge_e": -1.29, "spin": 0.49}], "atoms_with_at_least_0.1_of_the_hole's_spin": [{"atom": "N", "its_metals_(and_how_many_O_each_has)": "In at 2.14 Å (4 O), In at 2.15 Å (4 O), In at 2.26 Å (5 O), In at 2.28 Å (5 O)", "Bader_charge_e": -1.29, "spin": 0.49, "is_the_defect's_own_atom": true}, {"atom": "O", "its_metals_(and_how_many_O_each_has)": "Zn at 2.01 Å (5 O), In at 2.16 Å (5 O), In at 2.19 Å (6 O), In at 2.21 Å (4 O)", "Bader_charge_e": -1.21, "spin": 0.16, "from_the_first_Å": 2.65, "is_the_defect's_own_atom": false}], "from_the_chosen_site_Å": 0.06, "film's_change": {"furthest_move": "Zn by 0.10 Å"}, "atoms_within_3.5_Å_xyz": "N 0.00 0.00 0.00; In -1.96 0.56 0.64; In 0.30 -2.11 0.27; In 0.66 -0.02 -2.16; In 1.50 0.99 1.41; O 1.89 -1.14 1.47; O -1.56 2.30 -0.55; Zn 0.60 2.80 -0.63; O 2.40 1.89 -0.28; O 2.56 -0.65 -1.65; O -1.29 -0.27 -2.88; O -1.68 -2.72 0.69; O 0.40 2.06 -2.51; O 0.47 -2.63 -1.92; O 0.47 2.89 1.58; O -2.09 -0.45 2.61", "formation_energy_eV": {"r²SCAN": 4.81, "HSE06": 4.99, "DD-PBE0": 5.02, "HISS": 5.22, "HSE06, relaxed": 4.95}}, {"charge": "−1", "starting_structures": "25", "it_is": "a nitride ion", "its_anions": [{"atom": "N", "its_metals_(and_how_many_O_each_has)": "In at 2.08 Å (4 O), In at 2.10 Å (4 O), In at 2.19 Å (4 O), In at 2.20 Å (5 O)", "Bader_charge_e": -1.52}], "from_the_chosen_site_Å": 0.02, "film's_change": {"furthest_move": "In by 0.12 Å"}, "atoms_within_3.5_Å_xyz": "N 0.00 0.00 0.00; In -1.91 0.59 0.59; In 0.35 -2.04 0.37; In 0.63 0.02 -2.09; In 1.45 0.91 1.38; O 2.05 -1.15 1.56; O -1.57 2.39 -0.56; Zn 0.57 2.81 -0.60; O 2.39 1.91 -0.26; O 2.57 -0.61 -1.63; O -1.30 -0.24 -2.91; O -1.66 -2.71 0.72; O 0.50 -2.62 -1.91; O 0.40 2.11 -2.51; O -2.03 -0.43 2.61; O 0.50 2.90 1.60", "its_own_atoms'_wavenumbers_cm⁻¹": [641, 529, 502], "highest_filled_Kohn–Sham_level,_where_it's_over_the_valence_edge_and_lies_at_the_defect,_from_the_conduction_edge_eV": {"HISS": -2.55}, "formation_energy_eV": {"r²SCAN": 4.06, "HSE06": 3.77, "DD-PBE0": 3.48, "HISS": 3.55, "HSE06, relaxed": 3.73}, "of_which_the_images'_correction_in_r²SCAN_eV": 0.11, "to_add_for_a_free_energy_eV": {"against": "1 bar of N₂ and 0.2 bar of O₂"}}], "between_the_charges'_forms_in_r²SCAN_Å": {"+1 and 0": 2.6, "+1 and −1": 2.5, "0 and −1": 0.0}, "levels_from_the_conduction_edge_eV": {"(+1/−1)": {"r²SCAN": -0.45, "HSE06": -0.6, "DD-PBE0": -0.9, "HISS": -1.02, "HSE06, relaxed": -0.62}, "(+1/0)": {"r²SCAN": -0.13, "HSE06": 0.03, "DD-PBE0": -0.27, "HISS": -0.37, "HSE06, relaxed": -0.03}, "(0/−1)": {"r²SCAN": -0.76, "HSE06": -1.23, "DD-PBE0": -1.53, "HISS": -1.67, "HSE06, relaxed": -1.21}}, "those_levels_over_the_valence_edge_eV": {"(+1/−1)": {"r²SCAN": 0.52, "HSE06": 1.46, "DD-PBE0": 1.83, "HISS": 1.92, "HSE06, relaxed": 1.51}, "(+1/0)": {"r²SCAN": 0.83, "HSE06": 2.08, "DD-PBE0": 2.46, "HISS": 2.57, "HSE06, relaxed": 2.1}, "(0/−1)": {"r²SCAN": 0.21, "HSE06": 0.83, "DD-PBE0": 1.2, "HISS": 1.27, "HSE06, relaxed": 0.91}}, "correlation_energy_U,_the_second_electron's_level_less_the_first's_eV": {"r²SCAN": -0.63, "HSE06": -1.25, "DD-PBE0": -1.27, "HISS": -1.3, "HSE06, relaxed": -1.19}, "stablest_of_these_charges_at_the_conduction_edge,_before_any_hop": {"r²SCAN": "−1", "HSE06": "−1", "DD-PBE0": "−1", "HISS": "−1", "HSE06, relaxed": "−1"}, "those_methods_agree_on_it": true, "formation_energy_of_this_site's_bare_vacancy,_before_any_settling_elsewhere,_by_charge_eV": {"+2": {"r²SCAN": 3.17, "HSE06": 3.34, "DD-PBE0": 3.96, "HISS": 4.46, "HSE06, relaxed": 3.39}, "0": {"r²SCAN": 3.33, "HSE06": 2.99, "DD-PBE0": 3.01, "HISS": 3.44, "HSE06, relaxed": 2.98}}, "energy_of_filling_it_from_½N₂,_with_electrons_at_the_conduction_edge_eV": {"from charge 0 to −1": {"r²SCAN": 0.73, "HSE06": 0.78, "DD-PBE0": 0.47, "HISS": 0.11, "HSE06, relaxed": 0.76}, "from charge +2 to −1": {"r²SCAN": 0.89, "HSE06": 0.42, "DD-PBE0": -0.48, "HISS": -0.91, "HSE06, relaxed": 0.35}}, "notes": ["At charge +1, the film doesn't go back once the defect is undone, but in r²SCAN stays 0.12 eV over where it began."], "note_on_the_runs": "A run of rough relaxations has up to four, with the time of all and the steps of the longest.", "run_times": ["rough r²SCAN relaxations of a search, in our DFT code, 33 runs (156 atoms): 63 to 1,699 s each on 4 vCPUs (AMD EPYC, Intel Xeon).", "relaxations with a learned potential, and not DFT, 2 runs (156 atoms): 7 to 8 s each on one shared H100.", "r²SCAN relaxation and single point, in our DFT code, 4 runs (156 atoms): 149 to 719 s each on 8 vCPUs (AMD EPYC, Intel Xeon).", "single points in HSE06, DD-PBE0, HISS, with the search for lower states, in our DFT code, 3 runs (156 atoms): 38 to 95 s each on one H100.", "HSE06 relaxation and single point, in our DFT code, 3 runs (156 atoms): 21 to 47 s each on one H100.", "r²SCAN force constants by finite differences, in our DFT code, 3 runs (156 atoms): 137 to 746 s each on 8 vCPUs (AMD EPYC, Intel Xeon).", "the molecule N₂ in each method, with its modes, in our DFT code (2 atoms): 270 s on 8 vCPUs (AMD EPYC).", "the molecule O₂ in each method, in our DFT code (2 atoms): 65 s on one H200.", "rough r²SCAN relaxations of a search, in our DFT code (156 atoms): 11 s on one H200.", "r²SCAN relaxation and single point, in our DFT code (156 atoms): 20 s on one H200.", "single points in HSE06, DD-PBE0, HISS, with the search for lower states, in our DFT code (156 atoms): 81 s on one H200.", "HSE06 relaxation and single point, in our DFT code (156 atoms): 23 s on one H200.", "single points in r²SCAN, HSE06, DD-PBE0, HISS, with the search for lower states, in our DFT code (156 atoms): 101 s on one H200.", "single points in HSE06, with the search for lower states, in our DFT code (156 atoms): 31 s on one H200."]}